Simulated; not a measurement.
{"material": "amorphous Pb₂₉Zn₁₇La₁₀Te₄₄ oxide", "family": "optical oxide films and glasses", "design": {"base": "Te", "second": "Zn", "second_percent": 17, "third": "La", "third_percent": 10, "fourth": "Pb", "fourth_percent": 29}, "nominal_atomic_percent": {"La": 4.02, "O": 59.84, "Pb": 11.65, "Te": 17.67, "Zn": 6.83}, "method": "One cell of this glass, which learned potentials quenched from the melt and DFT then relaxed. One cell's values scatter about the glass's. Springs kept the hot anions from pairing. So fast a quench leaves more disorder than a real glass has, and the composition may really crystallise or unmix. VASP then calculated the cells in r²SCAN+rVV10 at one k-point, without spin. A cell counts as relaxed if no force is over 0.15 eV/Å. A learned potential proposes how the ions follow a strain or a field, and directions in which it slides are pinned. That can leave one cell's modulus a fifth too high. The moduli are Voigt's averages, an upper bound. Neighbours are counted within 1.32 times the cation's usual distance to its three nearest anions, and their means are over the cations. The mean bond length averages each kind of bond's median. The formation energy is from the elements' crystals and molecules, whose runs had their own cutoff and k-meshes, with no correction. The electrons' responses are plain r²SCAN's. The spectrum is of independent electrons on a finer mesh, with the empty bands raised by HSE06's shift. Tauc's line is fitted where α is 30,000 to 200,000 per cm, and no gap is given where it ends well below the cells' lowest transitions. The index is at 633 nm, from ε∞ in a finite field, with that spectrum's dispersion.", "check_against_measurements": {"summary": "Against measurements on dense films and bulk glasses of oxides and oxynitrides, this method's mean error, and its root-mean-square error in a change, were: density 1% low and 5% (45 cases); Young's modulus 18% low and 21% (29 cases); index 1% high and 3% (34 cases); dielectric constant κ 3% low and 37% (76 cases); Tauc gap 13% low and 23% (31 cases, and 1 with no value). Over amorphous materials of all sorts, they were 1% high and 2% for 50 bond lengths, and 1% high and 13% for 53 coordination numbers. No formation energy or thermal conductivity was compared.", "properties": {"density": {"bar": "met", "least_change_taken_as_resolved": "12%"}, "Young's modulus": {"bar": "missed, with an error in a change of 21% (23% among films), against a bar of 11% and 64% for predicting no change", "least_change_taken_as_resolved": "26%"}, "refractive index": {"bar": "missed, with an error in a change of 4.1% among films, against a bar of 3.5% and 19% for predicting no change", "least_change_taken_as_resolved": "7%"}, "dielectric constant κ": {"bar": "missed, with an error in a change of 37% (45% among films), against a bar of 15% and 90% for predicting no change", "least_change_taken_as_resolved": "57%"}, "Tauc gap": {"bar": "missed, with an error in a change of 23%, against a bar of 9% and 39% for predicting no change", "least_change_taken_as_resolved": "26%"}, "mean bond length": {"bar": "missed, with an error in a change of 2.7% among films, against a bar of 2% and 22% for predicting no change", "least_change_taken_as_resolved": "4%"}, "mean coordination number": {"bar": "missed, with an error in a change of 13% (15% among films), against a bar of 10% and 69% for predicting no change", "least_change_taken_as_resolved": "17%"}}}, "atoms_in_the_cell": {"La": 4, "O": 61, "Pb": 12, "Te": 18, "Zn": 7}, "density_g_per_cm3": 6.469, "youngs_modulus_gpa": 43.604, "mean_coordination": 4.488, "mean_bond_length_angstrom": 2.244, "formation_energy_ev_per_atom": -1.515, "bulk_modulus_gpa": 36.013, "shear_modulus_gpa": 16.794, "failures": [], "structure_from_the_learned_potential": {"cubic_cell_side_angstrom": 11.995, "positions_angstrom": {"La": [[6.302, 11.825, 3.792], [2.991, 6.252, 3.462], [0.187, 2.122, 0.45], [7.878, 11.024, 7.46]], "O": [[2.254, 0.602, 7.225], [5.422, 6.153, 3.205], [6.221, 9.136, 8.673], [1.403, 7.305, 10.307], [11.289, 2.23, 10.159], [6.879, 4.825, 5.222], [5.158, 2.494, 10.751], [5.357, 1.712, 7.918], [1.347, 4.36, 11.678], [6.581, 11.626, 9.455], [11.109, 2.108, 2.76], [9.429, 10.063, 1.043], [6.817, 9.509, 2.955], [3.711, 5.067, 10.386], [3.438, 3.99, 3.609], [11.326, 6.862, 1.044], [3.52, 6.055, 5.763], [10.079, 0.668, 0.553], [9.754, 11.693, 5.867], [2.36, 9.5, 0.601], [2.16, 1.542, 11.244], [8.53, 7.585, 1.861], [9.349, 0.613, 8.671], [11.52, 9.518, 5.59], [4.29, 10.462, 4.646], [4.608, 11.165, 2.037], [4.734, 4.244, 7.58], [11.198, 6.904, 7.503], [9.419, 9.149, 7.769], [6.295, 3.246, 3.003], [10.947, 7.383, 3.85], [7.442, 0.334, 0.468], [4.665, 8.179, 11.026], [0.525, 10.654, 10.682], [1.66, 7.99, 4.462], [8.498, 0.801, 3.295], [7.165, 9.546, 11.328], [7.5, 3.328, 7.372], [3.468, 0.082, 9.488], [6.163, 5.456, 0.576], [7.083, 1.109, 5.864], [2.413, 2.802, 8.808], [0.629, 5.04, 2.894], [4.265, 1.304, 4.227], [8.435, 6.599, 7.437], [8.782, 6.052, 11.449], [3.074, 6.318, 0.86], [3.991, 6.836, 8.354], [0.37, 0.227, 5.104], [2.0, 2.115, 2.37], [10.804, 4.211, 0.843], [11.537, 1.42, 7.318], [11.744, 4.113, 7.926], [6.938, 10.349, 5.55], [10.073, 4.714, 5.66], [4.009, 8.457, 2.802], [0.735, 11.73, 1.327], [6.615, 5.622, 9.774], [7.833, 7.533, 4.542], [10.441, 8.12, 10.635], [0.637, 3.329, 5.357]], "Pb": [[11.268, 5.729, 10.948], [4.188, 0.652, 11.696], [1.984, 5.619, 8.855], [0.053, 8.84, 9.227], [8.562, 2.169, 1.567], [10.867, 11.921, 2.934], [5.694, 8.604, 5.096], [5.87, 7.884, 1.271], [4.228, 11.697, 7.359], [8.274, 7.76, 9.623], [7.048, 1.774, 9.781], [9.221, 1.872, 5.128]], "Te": [[5.658, 9.988, 10.257], [9.75, 7.693, 6.566], [4.948, 6.023, 6.932], [3.888, 2.401, 2.762], [3.33, 10.222, 3.013], [0.122, 8.829, 3.906], [11.852, 4.939, 6.259], [8.539, 8.774, 3.334], [3.135, 4.561, 0.138], [11.496, 11.401, 6.545], [6.906, 5.006, 3.322], [0.556, 10.076, 0.456], [6.002, 2.687, 6.377], [10.873, 5.48, 2.287], [1.809, 1.081, 9.327], [8.884, 11.328, 11.739], [7.369, 4.813, 11.317], [10.318, 2.267, 8.568]], "Zn": [[9.786, 8.134, 0.463], [8.328, 4.895, 6.566], [1.291, 1.801, 6.188], [0.687, 3.079, 3.443], [4.255, 3.155, 9.199], [4.999, 6.616, 10.034], [2.765, 7.881, 11.562]]}}, "structure_relaxed_by_dft": {"cubic_cell_side_angstrom": 12.024, "positions_angstrom": {"La": [[6.284, 11.872, 3.851], [2.995, 6.258, 3.516], [0.18, 2.104, 0.406], [7.916, 11.053, 7.505]], "O": [[2.255, 0.64, 7.213], [5.471, 6.216, 3.236], [6.3, 9.113, 8.729], [1.429, 7.308, 10.334], [11.328, 2.162, 10.154], [6.928, 4.794, 5.165], [5.142, 2.44, 10.831], [5.419, 1.709, 7.964], [1.376, 4.362, 11.722], [6.617, 11.615, 9.493], [11.061, 2.087, 2.751], [9.466, 10.069, 0.997], [6.787, 9.496, 3.094], [3.74, 5.088, 10.432], [3.394, 4.012, 3.503], [11.339, 6.852, 1.007], [3.588, 5.989, 5.81], [10.119, 0.626, 0.535], [9.755, 11.709, 5.851], [2.373, 9.571, 0.556], [2.123, 1.525, 11.23], [8.471, 7.661, 1.94], [9.389, 0.597, 8.684], [11.599, 9.577, 5.605], [4.256, 10.475, 4.68], [4.649, 11.161, 2.066], [4.825, 4.273, 7.677], [11.2, 6.913, 7.751], [9.435, 9.159, 7.667], [6.175, 3.269, 2.947], [10.773, 7.732, 3.627], [7.51, 0.338, 0.325], [4.687, 8.212, 11.034], [0.472, 10.691, 10.739], [1.395, 7.665, 4.605], [8.476, 0.756, 3.274], [7.197, 9.551, 11.361], [7.563, 3.344, 7.366], [3.45, 0.103, 9.477], [6.235, 5.505, 0.63], [7.103, 1.156, 5.864], [2.456, 2.826, 8.842], [0.564, 5.054, 2.886], [4.211, 1.328, 4.224], [8.475, 6.611, 7.393], [8.834, 6.169, 11.575], [3.083, 6.342, 0.874], [4.052, 6.851, 8.37], [0.333, 0.229, 5.095], [1.944, 2.105, 2.382], [10.812, 4.187, 0.831], [11.487, 1.443, 7.265], [11.799, 4.041, 7.937], [6.856, 10.48, 5.642], [10.158, 4.724, 5.676], [3.884, 8.487, 2.847], [0.733, 11.748, 1.326], [6.7, 5.693, 9.869], [8.025, 7.745, 4.724], [10.532, 8.155, 10.689], [0.648, 3.352, 5.335]], "Pb": [[11.369, 5.839, 10.91], [4.129, 0.581, 11.705], [2.04, 5.626, 8.859], [0.081, 8.869, 9.24], [8.629, 2.138, 1.551], [10.893, 11.908, 2.913], [5.773, 8.642, 5.136], [5.882, 7.954, 1.343], [4.225, 11.729, 7.346], [8.344, 7.772, 9.586], [7.052, 1.731, 9.918], [9.242, 1.871, 5.093]], "Te": [[5.696, 9.978, 10.286], [9.875, 7.639, 6.599], [5.015, 6.022, 6.969], [3.836, 2.386, 2.738], [3.331, 10.284, 3.038], [0.185, 8.872, 3.938], [11.924, 4.896, 6.303], [8.614, 8.889, 3.366], [3.153, 4.595, 0.155], [11.488, 11.448, 6.543], [6.882, 4.977, 3.272], [0.557, 10.094, 0.465], [6.042, 2.699, 6.443], [10.866, 5.471, 2.221], [1.814, 1.113, 9.301], [8.957, 11.32, 11.709], [7.461, 4.903, 11.408], [10.326, 2.256, 8.594]], "Zn": [[9.738, 8.086, 0.468], [8.366, 4.905, 6.52], [1.264, 1.78, 6.132], [0.613, 3.094, 3.414], [4.305, 3.148, 9.259], [5.03, 6.626, 10.074], [2.788, 7.918, 11.601]]}}, "run_times": ["melt and quench on the learned potential PET-MAD-S 1.6 (with VASP's single points, to correct its pressure), 6 runs (100 to 102 atoms): 9,686 to 11,085 s each on 4 vCPUs (AMD EPYC).", "r²SCAN+rVV10 relaxation in VASP, 6 runs (100 to 102 atoms): 1,116 to 7,314 s each on 16 vCPUs (AMD EPYC, Intel Xeon).", "r²SCAN response to a field in VASP, with no result: 11,884 s on 16 vCPUs (AMD EPYC).", "r²SCAN+rVV10 elastic constants in VASP, 6 runs (100 to 102 atoms): 2,637 to 4,667 s each on 16 vCPUs (AMD EPYC, Intel Xeon).", "HSE06 levels in VASP, 4 runs (100 to 102 atoms): 367 to 659 s each on 16 vCPUs (AMD EPYC, Intel Xeon).", "r²SCAN optical spectrum in VASP, 4 runs (100 to 102 atoms): 1,505 to 1,988 s each on 16 vCPUs (AMD EPYC, Intel Xeon).", "r²SCAN response to a field in VASP, 3 runs (100 to 102 atoms): 2,892 to 5,524 s each on 16 vCPUs (AMD EPYC).", "r²SCAN response to a field in VASP (again, by damped steps, as the Born charges had missed their sum rule), 2 runs (100 to 102 atoms): 2,295 to 5,733 s each on 16 vCPUs (AMD EPYC, Intel Xeon).", "r²SCAN+rVV10 force constants in VASP, 3 runs (100 to 102 atoms): 1,653 to 2,044 s each on 16 vCPUs (AMD EPYC, Intel Xeon)."]}